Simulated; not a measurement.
{"formula": "Sr3Ni2Al7", "space_group": "R-3m", "property": "optical response and colour of a metal", "method": {"name": "r²SCAN", "program": "dft", "known_error": "In our tests on 21 metals, its reflectance near 633 nm missed the measured one by 4 percentage points in the median, but by 19 to 28 in copper, TiN and AuAl₂, and in an earlier test by 38 in VN."}, "notes": ["The spectrum is that of independent particles, without local fields or spin–orbit coupling. The free electrons' damping isn't calculated, but taken as 0.1 eV. The transitions between bands are smeared by 0.1 eV, and their lifetimes, which would smooth peaks and dips, are left out.", "A reflectance is a flat surface's at normal incidence, and the colour is that of its mirror reflection in daylight. They and ε are means over polarisations. The film is free-standing and has that mean ε, and the sunlight is AM1.5G. The sphere is far smaller than the wavelength, and a value for a range is a mean over photon energy.", "The lowest plasmon is taken as the first energy at which ε₁ rises through zero with an ε₂ under 2, or under 5 if that zero is sharp. The strongest peak of energy loss can lie far higher. Over 8 eV ε₁ often grazes zero, so the plasmon can be many eV wide, and another zero could have counted. Its energy hasn't been tested against measurement."], "structure": {"cell": {"a": 5.721, "c": 25.821}, "sites": [["Sr", "3a", 0, 0, 0], ["Sr", "6c", 0, 0, 0.1451], ["Ni", "6c", 0, 0, 0.3347], ["Al", "3b", 0, 0, 0.5], ["Al", "18h", 0.1663, 0.8337, 0.262]], "relaxed_in": "r²SCAN", "starting_structure": "a calculated one from the Alexandria database"}, "values": {"unscreened_plasma_energy_of_free_electrons_eV": 4.28, "least_unscreened_plasma_energy_over_polarisations_eV": 4.07, "polarisation_of_plasmon_and_onset": "none, as they are those of the mean ε", "lowest_plasmon_eV": 13.12, "interband_onset_eV": null, "reflectance_percent": {"450 nm": 50, "550 nm": 50, "633 nm": 53, "650 nm": 53}, "permittivity_at_633_nm": {"ε1": -3.0, "ε2": 14}, "interband_ε2": {"0.5 eV": 74, "0.75 eV": 46, "1 eV": 36, "1.25 eV": 25, "1.5 eV": 14, "2 eV": 14, "3 eV": 13, "5 eV": 6.1}, "plasmonic_quality_−ε1/ε2_at_633_nm": 0.22, "colour_CIELAB": {"L*": 76, "a*": 1, "b*": 0, "C*": 1}, "sunlight_absorbed_by_an_opaque_piece_percent": 38, "daylight_through_a_10_nm_film_percent": 31, "width_of_hyperbolic_range_eV": 0.0, "absorption_of_a_small_sphere_in_water_um2_per_um3": {"400 to 700 nm": 19, "700 to 1350 nm": 6.5}, "mean_interband_ε2_from_800_to_2500_nm": 36}, "ground_state": {"method": "r²SCAN", "program": "dft", "energy_above_hull_meV_per_atom": 89, "magnetic_order": "none"}, "notes_on_the_results": {"notes": ["The free electrons' plasma energy is 4.28 eV (4.4 across c and 4.1 along c). With the transitions between bands, the lowest plasmon lies at 13.12 eV, where the mean ε₁ rises through zero and ε₂, with the free electrons' part, is 0.33.", "The mean ε₂ of the transitions between bands is already over 1 at 0.3 eV, the lowest energy that is looked at, so no onset is given. A clear window, in which it stays under 1 just above the plasmon, is looked for only where the plasmon lies under 5 eV.", "At 633 nm, by axis, ε is −1.1 + 13i across c and −6.8 + 15i along c. Depending on the polarisation, it reflects 49% across c and 60% along c, a contrast of 11 points.", "The absorption of a small sphere of it in water has no strong, clear peak between 0.5 and 5 eV, but rises to 89 μm² per μm³ by 5 eV. The sphere's plasmon needs ε₁ near −3.5 and a small ε₂.", "From 2.30 eV to 2.40 eV, ε₁ is negative for one polarisation and positive for another. But to count as hyperbolic it has to be larger in size than ε₂ in both, and no such range is 0.05 eV wide. Within that stretch it comes nearest at 2.36 eV, where ε is 0.09 + 14i across c and −4.8 + 14i along c."]}, "run_times": {"this_property": ["r²SCAN single point with independent-particle optics (12 atoms, 256 k-points, 141 bands, k·p interpolation between the k-points): 81 s on 4 vCPUs (AMD EPYC)."]}}